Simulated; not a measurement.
{"formula": "La2AlVO6", "space_group": "P2_1/c", "property": "refractive index and optical absorption", "method": {"name": "r²SCAN+U by independent particles, moved to HSE06's gap, without excitons, local fields, phonons or spin–orbit coupling", "program": "dft", "known_error": "We have no test on magnets, and in our tests on 54 other crystals with direct gaps over 1.2 eV, it missed the refractive index measured below the gap by 3% on average."}, "notes": ["The onsets share the error of HSE06's gap. In our tests on seven magnetic oxides of Ti or V, HSE06's gap was 0.9 to 2.2 eV wider than the measured one.", "Coordinates of k are in the reciprocal axes of the conventional cell.", "The remaining notes are on the crystal's structure and ground state.", "In our tests on oxides, the gap in r²SCAN with a U missed measured ones by 0.5 eV on average, and was about as often too wide as too narrow.", "r²SCAN+U can choose the wrong magnetic order, or give one to a crystal that really has none."], "caution": "Some of these results are doubtful; see the notes after them.", "values": {"refractive_index_at_long_wavelengths": 2.08, "electronic_permittivity": 4.34, "refractive_index_at_589_nm": 2.12, "refractive_index_at_589_nm_by_polarisation": {"nearly perpendicular to the ab plane": 2.07, "along b": 2.13, "at 7° from a": 2.17}, "birefringence_at_long_wavelengths": 0.085, "birefringence_at_589_nm": 0.096, "abbe_number": 35, "onset_of_direct_absorption_at_1_per_μm_eV": 4.62, "onset_above_band_gap_eV": 1.85, "onset_of_direct_absorption_at_10_per_μm_eV": 4.87, "direct_absorption_at_589_nm_per_μm": 0, "efficiency_of_an_ideal_solar_cell_0.5_μm_thick_by_direct_absorption_percent": 2.1}, "structure": {"cell": {"a": 5.454, "b": 5.414, "c": 9.53, "beta": 124.85}, "sites": [["La", "4e", 0.2469, 0.0123, 0.7497], ["Al", "2a", 0, 0, 0], ["V", "2d", 0.5, 0, 0.5], ["O", "4e", 0.1974, 0.2394, 0.4672], ["O", "4e", 0.2266, 0.7302, 0.4669], ["O", "4e", 0.3028, 0.0043, 0.2398]], "relaxed_in": "r²SCAN+U (U = 1 eV on V)", "starting_structure": "a calculated one from the Alexandria database"}, "ground_state": {"method": "r²SCAN+U", "program": "dft", "energy_above_hull_meV_per_atom": 9, "magnetic_order": "antiferromagnetic"}, "notes_on_the_results": {"notes": ["Every transition is moved up by 1.49 eV, which makes the least direct gap 2.78 eV, as in HSE06. That is also its band gap, to within 0.02 eV.", "The transition across r²SCAN+U's least direct gap, at the zone-boundary point k = (0, 0, 0.5), is forbidden or nearly so: its Kane energy 2|p|²/m is under 0.01 eV. No transition at that point up to 3.0 eV higher has a mean Kane energy of 1 eV.", "Direct absorption that is under 1 per μm, but can still matter in a thick piece, begins at the least direct gap of 2.78 eV.", "Some polarisation reaches 1 per μm at 2.94 eV, but from 3.37 to 4.60 eV none does, and only at 4.65 eV do they all. The first polarisation lies at 6° from a and the last at 25° from a, 20° apart. In between, the strongest absorption falls back to 0.00 per μm, at 3.68 eV.", "Up to 10 eV, the mean ε₂, smoothed, has peaks of 1.3 at 5.2 eV and 5.4 at 7.8 eV.", "Sunlight (AM1.5G) offers 3.3 mA/cm² above the band gap of 2.77 eV, of which a film 500 nm thick on a mirror, with no reflection at its front, absorbs 0.9. With only the radiative loss of a perfect absorber with that gap, a film's efficiency would be 2.1%. That is as uncertain as the absorption near the edge.", "The shift exceeds the gap that it corrects, so the strength of the absorption near the edge is uncertain. Where that absorption is strong, the index is uncertain too, even at long wavelengths. In a magnet one shift for all transitions is crude, and those within an ion's own shell, which colour many such crystals, are missing. r²SCAN+U misplaces the f levels of La, so the transitions from or to them are unreliable.", "A weaker band lies below the main absorption, and the onset at 1 per μm may be either's."]}, "run_times": {"this_property": ["HSE06 single point with band energies (20 atoms, 32 k-points, bands at 1 k-point, spin-polarised): 92 s on 16 vCPUs (AMD EPYC).", "r²SCAN+U single point with independent-particle optics, 2 runs (20 atoms, 200 k-points, spin-polarised): 2.1 min (1 k-point for the optics, 84 empty bands) and 36 min (112 empty bands) on 16 vCPUs (AMD EPYC).", "Together these used 11 vCPU-hours."]}}